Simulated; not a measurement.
{"film": "amorphous Ga–Zn oxide (Ga:Zn = 1:2)", "defect": "one added H", "series": "Added H atoms in amorphous Ga–Zn oxide (Ga:Zn = 1:2), from site to site", "method": "Plane-wave PAW DFT in our DFT code, at the one k-point (¼, ¼, ¼) and at the film's own fixed lattice. r²SCAN found the structures, with the middle of a smooth cutoff at 330 eV in the searches and then at 540 eV. HSE06, DD-PBE0 and HISS are single points at those structures, at 510 eV. DD-PBE0 has 1/ε∞ = 0.302 of exact exchange, by the film's calculated ε∞, and HISS is a double range-separated hybrid. An even number of electrons was relaxed without spin, and then tested for a lower magnetic state in r²SCAN, but in the hybrids only at saddles with a narrow gap. \"HSE06, relaxed\" is no single point, but has each structure converged again in HSE06. At each charge DFT relaxed starting structures about the site, and for a full shell that stayed there a learned potential proposed more. The lowest form at the site was taken, which needn't be the lowest in the cell. Where hops were searched, it then settled, step by step, into any lower minimum that it reaches with its electrons kept, either over less than 0.2 eV or, if that minimum is no hop away, by a way no higher than its lowest hop. Values are for the settled form unless they say otherwise. H was searched throughout one sphere, of radius 3.5 Å about an O, so its forms lie at different places. At +1 it's a hydroxyl. At −1 it was searched as H⁻ on metal, and separately as a hydroxyl beside two electrons that metals trap within 4.2 Å of the H, and a level takes the lower of those in each method unless it says otherwise. That second search mostly began by drawing two metals together as the O between them made way. It had no learned potential, hops or settling, so how fast its form arises is unknown, and charge 0 wasn't started from it. A hop moves an O or H by over 1.5 Å to another site, or changes what an H is bonded to. It keeps any trapped electrons at every minimum and saddle on its way, and in r²SCAN has a barrier back of at least 0.15 eV. Its barrier is r²SCAN's highest saddle over the start, with no zero-point energy or correction for images. Where it has several, those within 0.1 eV of that one were tested too, and some lower ones, as where its prefactor is large. Its rate adds the waiting time over any of them that lengthens the wait by a quarter or more in some method. An untested one may still be the slowest. A rate is along that one way, and counts no time in any minimum but the start. A hop's end may fall further. A single hop may be undone, so these aren't the activation energies of diffusion. Climbing-image nudged elastic bands (NEBs) ran towards the likeliest neighbouring minima. A saddle was sought at each hump, and any that converged was relaxed down both sides, until saddles, or NEBs with no hump, joined the two ends, or a few rounds had run. The lowest hops found are given, with each sort of end in turn. Rates are from harmonic transition-state theory with quantum modes and no thermal expansion, times Skodje and Truhlar's tunnelling factor for a parabolic barrier. A prefactor is one saddle's rate divided by exp(−barrier/kT), so it includes the zero-point energy, which the barrier leaves out. Every method's rate has r²SCAN's prefactor, in which any other mode within 15 cm⁻¹ of zero counts as 15. The modes are the whole cell's, at the lower cutoff. Structures and charges are r²SCAN's. In, Ga and Zn count as bonded to O within 2.65, 2.35 and 2.5 Å, and to H within 2.45, 2.2 and 2.25. A bond to O is broken or made if it passes that by 0.15 Å on both sides. Coordinates are in Å from the O, the vacant site, the H or the middle of two H.", "film's_making": "The film is modelled by 7 cubic, periodic and stoichiometric cells of 156 atoms, with no surface and no hydrogen of their own. A learned potential cooled each from a melt, at 30 K/ps from 1,900 to 700 K, at no pressure. Most compositions were cooled more slowly, but those like this one then tend to crystallise. 1 more of this film's cells was dropped for beginning to crystallise. r²SCAN relaxed the cells to zero pressure, though a cube keeps a shear stress of about 1 GPa, and aged them: it put a vacancy (neutral, and +2) or a proton at each O, or a hydride beside each metal atom, relaxed, undid that and relaxed again, and kept any form that was over 0.04 eV lower with no O–O or metal–metal bond. A wider search can still find lower ones. A sputtered or ALD film isn't made so, and its structure may differ.", "known_errors": "At 34 sites r²SCAN's search was repeated with twice the effort and another seed. Of their 50 lowest barriers, 37 stayed within 0.05 eV. The rest moved by a median of 24%, and three several-fold, mostly as the defect began in another form. At the full cutoff and with opposite finite differences, 12 hops' r²SCAN prefactors moved by 0.08 of a decade (root mean square; 20%), but the harmonic approximation itself wasn't tested. Converged again in cells eight times as large, in r²SCAN at the lower cutoff, 61 barriers moved by 0.10 eV (root mean square; 12% of their mean), and most where the defect rearranges the film widely. Nine more had saddles whose filled level lay over r²SCAN's conduction edge or within 0.3 eV of it, and at least four of those ionised. Even with their electrons kept at the defect, the nine fell by 25% on average (17% in HSE06 at those structures), and two by over 75%. At the same structures, 31 r²SCAN barriers differed in VASP by 0.05 eV (root mean square; 6%). Against the RPA at the same structures, 36 barriers of defects with H were on average 12% lower in r²SCAN, and 7 to 8% in HSE06 and DD-PBE0, while HISS's scattered by 12%. For 24 of bare vacancies, the root mean square difference was 5% in HSE06 and DD-PBE0, 10% in r²SCAN and 14% in HISS. ", "lab_check": "We found no measurement of single hops in a film, or of H⁻'s, so only H⁺'s long-range diffusion was tested. For H⁺ in crystalline In₂O₃, HSE06's diffusivity at 450 °C was 6 times the measured one, within our bar of 30 times, but its activation energy was 44% (0.21 eV) too high, which misses our bar of 25%. In amorphous InGaZnO₄, HSE06's diffusivity (a geometric mean of eight cells) was off from four measured ones by a factor of 12 (from the logarithms' root mean square), within the bar of 30, being about 12 times too low at 100 °C and 19 times too high at 400. Its activation energy was 54% (0.44 eV) over the slope through those four, which misses the bar of 25%, and the other methods' were 46 to 68% over. The search was widened after the first comparison, in which HSE06 had a factor of 14 and 61%. The four are from one study, by way of a later paper's figure, of films rich in H whose ratio we took to be 1:1:1, and don't lie on one line: deuterium's slope up to 200 °C is 0.89 eV, and H's from 300 °C is 1.29. In crystalline ZnO, where we set no bar as measured slopes disagree, HSE06's diffusivity at 300 °C was about 85 times two measured ones, which traps may lower. Models of films' anneals and transistors' drift that were built on like calculations have missed their tests against measurements.", "cell": {"atoms": "Ga24 Zn48 O84", "side_Å": 12.54, "film's_density_g/cm³": 5.14}, "site": "cell 6, site 73, an O that was chosen at random, apart from its cell's others", "charges": [{"charge": "+1", "start": {"hydrogen_is": "a hydroxyl", "hydrogen": [{"nearest_O_Å": 0.993, "next_O_Å": 1.67, "between_those_O_Å": 2.64, "nearest_O's_metals": "Ga at 1.88 Å (4 O), Zn at 1.96 Å (4 O)", "Bader_charge_e": 0.62}]}, "search": "15 relaxations at neighbouring places, 23 NEBs and 29 saddles", "hops": [{"hop": "the proton moves to another O", "saddles_on_the_way": 1, "H_moves_Å": [3.12], "film's_change": {"furthest_move": "Zn by 0.93 Å", "move_over_0.5_Å": "2 Zn and 1 O", "bonds_broken": "2 Zn–O", "bonds_made": "2 Zn–O"}, "saddle": {"its_unstable_mode_moves_most": "H", "hydrogen": [{"nearest_O_Å": 0.977, "next_O_Å": 1.93, "between_those_O_Å": 2.6, "nearest_O's_metals": "Zn at 1.93 Å (4 O), Ga at 1.93 Å (4 O), Zn at 2.32 Å (5 O)", "Bader_charge_e": 0.6}], "atoms_within_3.5_Å_of_the_moving_H_xyz": "H 0.00 0.00 0.00; O 0.66 0.69 -0.21; O -1.39 0.23 1.32; Zn -1.52 1.39 -0.49; Ga 2.14 -0.11 0.76; Zn 1.18 1.38 -1.93; O 1.90 -1.92 0.38; O 0.15 -1.36 -2.46; O -2.72 0.01 -1.32; Zn 0.59 -2.79 -1.13; Zn -1.34 -1.43 2.39; O -1.26 -2.79 -0.59; Zn -1.74 -1.54 -2.10; O 1.90 0.36 2.48; O -0.71 2.09 -2.35; Zn -3.18 -0.45 0.55; Zn -1.01 1.51 2.73", "imaginary_wavenumber_cm⁻¹": 392}, "end": {"hydrogen_is": "a hydroxyl", "hydrogen": [{"nearest_O_Å": 0.989, "next_O_Å": 1.66, "between_those_O_Å": 2.62, "nearest_O's_metals": "Zn at 1.98 Å (4 O), Zn at 2.00 Å (4 O), Zn at 2.11 Å (4 O)", "Bader_charge_e": 0.62}]}, "end_over_the_start_eV": {"r²SCAN": 0.33, "HSE06": 0.35, "DD-PBE0": 0.37, "HISS": 0.42, "HSE06, relaxed": 0.35}, "barrier_eV": {"r²SCAN": 0.93, "HSE06": 0.99, "DD-PBE0": 1.04, "HISS": 1.16, "HSE06, relaxed": 0.99}, "barrier's_range_across_methods": {"eV": 0.23, "percent_of_their_mean": 22}, "zero-point_change_eV": -0.1, "rates": {"100 °C": {"prefactor_THz": 370.0, "log10_of_the_rate_per_second": {"r²SCAN": 2.0, "HSE06": 1.2, "DD-PBE0": 0.6, "HISS": -1.1, "HSE06, relaxed": 1.2}, "range_in_decades": 3.1, "H's_rate_over_D's": 1.4}, "250 °C": {"prefactor_THz": 260.0, "log10_of_the_rate_per_second": {"r²SCAN": 5.5, "HSE06": 4.9, "DD-PBE0": 4.4, "HISS": 3.3, "HSE06, relaxed": 4.9}, "range_in_decades": 2.2, "H's_rate_over_D's": 1.3}, "400 °C": {"prefactor_THz": 230.0, "log10_of_the_rate_per_second": {"r²SCAN": 7.4, "HSE06": 7.0, "DD-PBE0": 6.6, "HISS": 5.7, "HSE06, relaxed": 7.0}, "range_in_decades": 1.7, "H's_rate_over_D's": 1.3}}}, {"hop": "the proton moves to another O", "saddles_on_the_way": 2, "H_moves_Å": [2.66], "film's_change": {"furthest_move": "O by 1.08 Å", "move_over_0.5_Å": "4 O and 1 Zn", "bonds_broken": "2 Zn–O", "bonds_made": "2 Zn–O"}, "saddle": {"its_unstable_mode_moves_most": "H", "hydrogen": [{"nearest_O_Å": 1.166, "next_O_Å": 1.32, "between_those_O_Å": 2.48, "nearest_O's_metals": "Zn at 1.95 Å (4 O), Zn at 1.98 Å (4 O), Zn at 1.98 Å (4 O)", "Bader_charge_e": 0.62}], "atoms_within_3.5_Å_of_the_moving_H_xyz": "H 0.00 0.00 0.00; O 0.64 -0.83 0.51; O -0.81 1.00 -0.33; Zn -0.63 -0.75 1.99; Ga 0.01 1.80 -1.75; Zn 2.08 -0.03 1.62; O 1.00 0.46 -2.47; Zn -2.65 0.82 0.18; Zn 1.50 -2.30 -0.51; O 0.70 0.70 2.81; O -2.42 -0.37 1.75; O 0.15 -2.51 -1.84; Zn 2.69 0.15 -1.61; O 3.20 0.83 0.26; Zn 0.13 -1.09 -3.19; O 1.20 3.04 -0.95", "imaginary_wavenumber_cm⁻¹": 764}, "end": {"hydrogen_is": "a hydroxyl", "hydrogen": [{"nearest_O_Å": 0.986, "next_O_Å": 1.91, "between_those_O_Å": 2.84, "nearest_O's_metals": "Zn at 1.97 Å (4 O), Zn at 2.03 Å (4 O), Zn at 2.05 Å (4 O)", "Bader_charge_e": 0.61}]}, "end_over_the_start_eV": {"r²SCAN": 0.55, "HSE06": 0.57, "DD-PBE0": 0.55, "HISS": 0.52, "HSE06, relaxed": 0.57}, "barrier_eV": {"r²SCAN": 1.03, "HSE06": 1.06, "DD-PBE0": 1.08, "HISS": 1.09, "HSE06, relaxed": 1.06}, "barrier's_range_across_methods": {"eV": 0.06, "percent_of_their_mean": 5}, "zero-point_change_eV": -0.11, "rates": {"100 °C": {"prefactor_THz": 310.0, "log10_of_the_rate_per_second": {"r²SCAN": 0.6, "HSE06": 0.2, "DD-PBE0": -0.1, "HISS": -0.2, "HSE06, relaxed": 0.1}, "range_in_decades": 0.8, "H's_rate_over_D's": 4.0}, "250 °C": {"prefactor_THz": 110.0, "log10_of_the_rate_per_second": {"r²SCAN": 4.1, "HSE06": 3.8, "DD-PBE0": 3.7, "HISS": 3.6, "HSE06, relaxed": 3.8}, "range_in_decades": 0.5, "H's_rate_over_D's": 2.7}, "400 °C": {"prefactor_THz": 68.0, "log10_of_the_rate_per_second": {"r²SCAN": 6.1, "HSE06": 5.9, "DD-PBE0": 5.7, "HISS": 5.7, "HSE06, relaxed": 5.9}, "range_in_decades": 0.4, "H's_rate_over_D's": 2.2}}}, {"hop": "the proton moves to another O", "saddles_on_the_way": 2, "at_the_highest": "a rearrangement on the way", "H_moves_Å": [2.22], "film's_change": {"furthest_move": "Zn by 1.64 Å", "move_over_0.5_Å": "2 Zn and 2 O", "bonds_broken": "2 Zn–O", "bonds_made": "3 Zn–O"}, "saddle": {"its_unstable_mode_moves_most": "Zn", "hydrogen": [{"nearest_O_Å": 1.017, "next_O_Å": 1.66, "between_those_O_Å": 2.67, "nearest_O's_metals": "Ga at 1.93 Å (4 O), Zn at 2.04 Å (4 O)", "Bader_charge_e": 0.62}], "moving_O's_metals": "Ga at 1.84 Å (4 O), Zn at 1.93 Å (4 O), Zn at 2.45 Å (3 O)", "atoms_within_3.5_Å_of_the_moving_O_xyz": "O 0.00 0.00 0.00; H 0.86 0.03 1.42; Ga 0.78 0.56 -1.57; Zn -1.91 -0.21 0.18; Zn 0.09 -2.10 1.25; O 1.38 -0.15 2.28; O -1.65 -1.68 1.56; O 2.03 1.83 -0.95; O 1.71 -0.78 -2.35; O -0.30 1.73 -2.63; Zn 1.08 3.07 0.36; O -2.86 1.33 0.98; O -2.87 -1.25 -1.19; Zn -1.39 2.50 1.77", "imaginary_wavenumber_cm⁻¹": 77}, "end": {"hydrogen_is": "a hydroxyl", "hydrogen": [{"nearest_O_Å": 0.976, "next_O_Å": 2.42, "between_those_O_Å": 3.35, "nearest_O's_metals": "Ga at 1.98 Å (4 O), Zn at 2.08 Å (4 O), Zn at 2.14 Å (4 O)", "Bader_charge_e": 0.6}]}, "end_over_the_start_eV": {"r²SCAN": 0.84, "HSE06": 0.89, "DD-PBE0": 0.96, "HISS": 1.07, "HSE06, relaxed": 0.89}, "barrier_eV": {"r²SCAN": 1.16, "HSE06": 1.25, "DD-PBE0": 1.33, "HISS": 1.47, "HSE06, relaxed": 1.25}, "barrier's_range_across_methods": {"eV": 0.31, "percent_of_their_mean": 24}, "zero-point_change_eV": -0.08, "rates": {"100 °C": {"prefactor_THz": 290.0, "log10_of_the_rate_per_second": {"r²SCAN": -1.2, "HSE06": -2.4, "DD-PBE0": -3.5, "HISS": -5.4, "HSE06, relaxed": -2.4}, "range_in_decades": 4.1, "H's_rate_over_D's": 1.1}, "250 °C": {"prefactor_THz": 200.0, "log10_of_the_rate_per_second": {"r²SCAN": 3.1, "HSE06": 2.3, "DD-PBE0": 1.5, "HISS": 0.2, "HSE06, relaxed": 2.3}, "range_in_decades": 2.9, "H's_rate_over_D's": 1.1}, "400 °C": {"prefactor_THz": 170.0, "log10_of_the_rate_per_second": {"r²SCAN": 5.5, "HSE06": 4.9, "DD-PBE0": 4.3, "HISS": 3.2, "HSE06, relaxed": 4.9}, "range_in_decades": 2.3, "H's_rate_over_D's": 1.1}}}]}, {"charge": "−1", "start": {"hydrogen_is": "H on metal", "hydrogen": [{"nearest_O_Å": 2.798, "its_metals": "Ga at 1.57 Å (3 O)", "Bader_charge_e": -0.41}]}, "search": "22 relaxations at neighbouring places, 14 NEBs and 18 saddles", "ionising": "It can give electrons to the conduction band, as it becomes a hydroxyl. In r²SCAN the lowest such way found has its top 2.46 eV over the start. That is only an upper bound, and has no rate, since the band lies well over its true edge at this k-point.", "hops": [{"hop": "H moves among the metals", "saddles_on_the_way": 2, "H_moves_Å": [3.67], "film's_change": {"furthest_move": "O by 1.60 Å", "move_over_0.5_Å": "2 O, 1 Ga and 1 Zn", "bonds_broken": "2 Zn–O", "bonds_made": "2 Ga–O and 1 Zn–O"}, "saddle": {"its_unstable_mode_moves_most": "H", "hydrogen": [{"nearest_O_Å": 2.644, "its_metals": "Zn at 1.58 Å (2 O)", "Bader_charge_e": -0.41}], "atoms_within_3.5_Å_of_the_moving_H_xyz": "H 0.00 0.00 0.00; Zn 0.60 -0.27 1.44; Zn -1.39 1.60 0.91; O -0.87 0.46 2.45; Zn 1.52 -0.26 -2.24; O 1.81 -1.77 -1.03; O -2.60 0.82 -0.42; O 2.22 1.28 -1.31; O -0.28 0.34 -2.89; O -0.14 2.94 0.24; Ga -1.95 0.68 -2.12; O 2.30 -0.97 1.95; Ga 1.33 2.80 -0.86; Ga 0.62 -3.10 -1.10; O -0.99 -2.72 -1.86", "imaginary_wavenumber_cm⁻¹": 62}, "end": {"hydrogen_is": "H on metal", "hydrogen": [{"nearest_O_Å": 2.483, "its_metals": "Zn at 1.60 Å (3 O), Ga at 2.10 Å (4 O)", "Bader_charge_e": -0.44}]}, "end_over_the_start_eV": {"r²SCAN": 0.78, "HSE06": 0.85, "DD-PBE0": 0.83, "HISS": 0.83, "HSE06, relaxed": 0.85}, "barrier_eV": {"r²SCAN": 1.03, "HSE06": 1.07, "DD-PBE0": 1.06, "HISS": 1.04, "HSE06, relaxed": 1.07}, "barrier's_range_across_methods": {"eV": 0.04, "percent_of_their_mean": 4}, "zero-point_change_eV": 0.01, "rates": {"100 °C": {"prefactor_THz": 3.9, "log10_of_the_rate_per_second": {"r²SCAN": -1.3, "HSE06": -1.9, "DD-PBE0": -1.7, "HISS": -1.5, "HSE06, relaxed": -1.8}, "range_in_decades": 0.5, "H's_rate_over_D's": 1.2}, "250 °C": {"prefactor_THz": 4.2, "log10_of_the_rate_per_second": {"r²SCAN": 2.7, "HSE06": 2.3, "DD-PBE0": 2.5, "HISS": 2.6, "HSE06, relaxed": 2.3}, "range_in_decades": 0.4, "H's_rate_over_D's": 1.1}, "400 °C": {"prefactor_THz": 4.3, "log10_of_the_rate_per_second": {"r²SCAN": 4.9, "HSE06": 4.6, "DD-PBE0": 4.7, "HISS": 4.8, "HSE06, relaxed": 4.6}, "range_in_decades": 0.3, "H's_rate_over_D's": 1.1}}}, {"hop": "from H on metal to a hydroxyl", "saddles_on_the_way": 1, "H_moves_Å": [1.36], "film's_change": {"furthest_move": "O by 0.51 Å", "move_over_0.5_Å": "1 O"}, "saddle": {"its_unstable_mode_moves_most": "H", "hydrogen": [{"nearest_O_Å": 1.279, "next_O_Å": 3.0, "between_those_O_Å": 3.12, "nearest_O's_metals": "Ga at 1.90 Å (4 O), Zn at 2.03 Å (4 O), Zn at 2.12 Å (4 O)", "Bader_charge_e": 0.18}], "atoms_within_3.5_Å_of_the_moving_H_xyz": "H 0.00 0.00 0.00; O -0.14 0.98 0.82; Ga 0.66 -1.27 -1.37; Zn 1.80 1.51 0.56; Ga -1.40 0.63 2.20; Zn -0.64 2.61 -0.45; Zn -2.70 0.49 -0.69; O -1.70 1.72 -1.78; O -2.88 0.31 1.19; O 3.15 0.08 0.60; O 2.23 -0.70 -2.21; O 1.24 2.93 -0.69; O 1.12 -3.06 -0.70; O -0.29 -1.74 -3.00", "imaginary_wavenumber_cm⁻¹": 1374}, "end": {"hydrogen_is": "a hydroxyl", "hydrogen": [{"nearest_O_Å": 1.0, "next_O_Å": 2.9, "between_those_O_Å": 2.86, "nearest_O's_metals": "Ga at 1.94 Å (4 O), Zn at 2.11 Å (4 O), Zn at 2.24 Å (4 O)", "Bader_charge_e": 0.51}], "trapped_electrons": {"of_the_highest_filled_level": "Ga with 3 O has 25% (and gains 0.82 e)"}}, "end_over_the_start_eV": {"r²SCAN": 1.05, "HSE06": 1.19, "DD-PBE0": 1.34, "HISS": 1.58, "HSE06, relaxed": 1.16}, "barrier_eV": {"r²SCAN": 1.3, "HSE06": 1.4, "DD-PBE0": 1.51, "HISS": 1.74, "HSE06, relaxed": 1.4}, "barrier's_range_across_methods": {"eV": 0.45, "percent_of_their_mean": 31}, "zero-point_change_eV": -0.11, "rates": {"100 °C": {"prefactor_THz": 940.0, "log10_of_the_rate_per_second": {"HSE06": -3.9, "DD-PBE0": -5.5, "HISS": -8.6, "HSE06, relaxed": -3.9}, "range_in_decades": 4.7, "H's_rate_over_D's": 3.2}, "250 °C": {"prefactor_THz": 290.0, "log10_of_the_rate_per_second": {"HSE06": 1.0, "DD-PBE0": -0.1, "HISS": -2.3, "HSE06, relaxed": 1.0}, "range_in_decades": 3.3, "H's_rate_over_D's": 2.3}, "400 °C": {"prefactor_THz": 170.0, "log10_of_the_rate_per_second": {"HSE06": 3.8, "DD-PBE0": 2.9, "HISS": 1.2, "HSE06, relaxed": 3.8}, "range_in_decades": 2.6, "H's_rate_over_D's": 1.9}}, "notes": ["At the saddle, in r²SCAN, the highest filled level lies over the conduction edge or within 0.3 eV of it, so in a larger cell the band may take its electrons.", "At the end, in r²SCAN, HSE06, HISS and relaxed HSE06, the highest filled level lies over the conduction edge or within 0.3 eV of it, so in a larger cell the band may take its electrons."]}]}], "note_on_the_runs": "A run of rough relaxations has up to four, with the time of all and the steps of the longest.", "run_times": ["rough r²SCAN relaxations of a search, in our DFT code, 10 runs (157 atoms): 233 to 1,122 s each on 4 vCPUs (AMD EPYC, Intel Xeon).", "rough r²SCAN bands, with their saddles and descents, in our DFT code, 30 runs (157 atoms): 342 to 3,458 s each on 8 vCPUs (AMD EPYC, Intel Xeon).", "rough r²SCAN bands, with their saddles and descents, in our DFT code, 7 runs (157 atoms): 843 to 2,110 s each on 4 vCPUs (AMD EPYC, Intel Xeon).", "r²SCAN saddle search and single point, in our DFT code, 6 runs (157 atoms): 227 to 1,267 s each on 8 vCPUs (AMD EPYC, Intel Xeon).", "single points in HSE06, DD-PBE0, HISS, with the search for lower states, in our DFT code, 10 runs (157 atoms): 37 to 123 s each on one H100.", "HSE06 saddle search and single point, in our DFT code, 5 runs (157 atoms): 29 to 37 s each on one H100.", "r²SCAN relaxation and single point, in our DFT code, 5 runs (157 atoms): 158 to 791 s each on 8 vCPUs (AMD EPYC, Intel Xeon).", "HSE06 relaxation and single point, in our DFT code, 5 runs (157 atoms): 22 to 34 s each on one H100.", "the whole cell's rough r²SCAN force constants, by finite differences, in our DFT code, 8 runs (157 atoms): 155 to 207 s each on one H100.", "single points in r²SCAN, HSE06, DD-PBE0, HISS, with the search for lower states, in our DFT code, 2 runs (157 atoms): 43 to 44 s each on one H100."]}